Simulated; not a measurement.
{"formula": "CeOs4P12", "space_group": "Im-3", "property": "relaxed structure and ground state", "method": {"name": "HSEsol", "program": "dft", "in_general": "The crystal is relaxed with density functional theory in a plane-wave PAW code, using HSEsol, a hybrid of PBEsol with a quarter of exact exchange at short range, with spin. DFT starts from a learned potential's guess (PET-MAD or PET-OMat) where that lies near the starting structure, and from the starting structure too where the guess goes far. A few collinear magnetic orders are tried wherever a moment survives, and the relaxation keeps the starting symmetry unless such an order lowers it. All this is at 0 K, for perfectly ordered crystals, without zero-point energy, spin–orbit coupling, a Hubbard U or long-range dispersion forces. Here r²SCAN relaxes each crystal first and searches its magnetic orders. HSEsol then relaxes it again on a coarser k-mesh, and its energy is corrected to the usual mesh by the change that r²SCAN shows between the two. In HSE06, where we tested it, that leaves an error of about 2 meV per atom in an insulator, and up to 20 in a metal. Where both functionals give a crystal no moments and a gap of over 0.15 eV, and r²SCAN shows that the coarser mesh displaces its structure, that is corrected in the same way.", "caveats": ["Elemental Ce has several states of the f electrons in HSEsol, and we haven't checked that the lowest is found. So a formation energy is less sure than usual.", "HSEsol keeps HSE06's screening length, which HSE06's authors chose partly by its agreement with 13 solids' measured band gaps, and this crystal may have been among them."]}, "notes": ["Ce's 4f electrons are in the valence. Functionals often place such levels poorly, and we haven't tested HSEsol on them.", "Elemental Ce has several states of the f electrons in HSEsol, and we haven't checked that the lowest is found. So a formation energy is less sure than usual."], "values": {"volume_Å3_per_atom": 15.11, "density_g_per_cm3": 8.23, "formation_energy_eV_per_atom": -0.804, "band_gap_eV": 0.14, "least_direct_gap_eV": 0.38, "magnetic_order": "antiferromagnetic", "net_spin_moment_μB_per_formula_unit": 0.0, "largest_atomic_spin_moment_μB": 0.87}, "structure": {"cell": {"a": 8.009}, "sites": [["Ce", "2a", 0, 0, 0], ["Os", "8c", 0.25, 0.25, 0.25], ["P", "24g", 0, 0.1434, 0.3576]], "relaxed_in": "HSEsol", "starting_structure": "a calculated one from the Materials Project", "before_relaxation": {"space_group": "Im-3", "cell": {"a": 8.084}, "sites": [["Ce", "2a", 0, 0, 0], ["Os", "8c", 0.25, 0.25, 0.25], ["P", "24g", 0, 0.143, 0.3555]]}}, "notes_on_the_results": {"notes": ["Relaxed CeOs₄P₁₂: space group Im-3, 17 atoms in the primitive cell, 15.11 Å³ per atom, 8.23 g/cm³", "Neighbours: Ce has 12 P at 3.09 Å and 8 Os at 3.47 Å. Os has 6 P at 2.34 Å and 2 Ce at 3.47 Å [OsP₆ octahedron, angles 82 to 98°]. P has 2 P at 2.28 and 2.30 Å, 2 Os at 2.34 Å and 1 Ce at 3.09 Å.", "Formation energy: −0.804 eV per atom, from fcc Ce (space group Fm-3m, ferromagnetic in the lowest state that our search found in HSEsol), hcp Os (space group P6_3/mmc) and black P (space group Cmce; measured enthalpies usually start from red P or else from white P, which lies higher).", "Magnetism: antiferromagnetic, with no net moment. Spins are opposed in all of the Ce–Ce pairs at 6.94 Å and in none at 8.01 Å. The spins form alternating (100) layers, 4.0 Å apart. The moments within atomic spheres, whose radii are about 0.4 of each atom's shortest bond and so grow with it, are Ce ±0.87 μB. This order is the lowest that a search in r²SCAN found from four collinear starts. HSEsol didn't give both parallel and opposed spins in states that can be compared, so no energy between orders is given. In r²SCAN itself, the best order with opposed spins lies 19.2 meV per Ce below parallel spins.", "r²SCAN had relaxed the crystal to 15.57 Å³ per atom.", "Band gap (HSEsol): 0.14 eV, indirect. The least direct gap is 0.38 eV. That is in the zone of the magnetic cell, which is twice as large as the crystal's primitive cell and folds its bands. On this structure r²SCAN's gap is 0.35 eV, and its least direct gap is 0.40 eV."]}, "run_times": {"this_calculation": ["r²SCAN single point, 11 runs: from 9 s (17 atoms, 4×4×4 k-mesh, light settings) to 3.5 min (34 atoms, 16 k-points, spin-polarised) on 4 vCPUs (AMD EPYC), summing to 7.4 min.", "r²SCAN single point, 5 runs (spin-polarised): from 23 s (34 atoms, 108 k-points) to 57 s (34 atoms, 5×5×5 k-mesh) on 16 vCPUs (AMD EPYC), summing to 2.7 min.", "r²SCAN relaxation, 2 runs: 17 s (17 atoms, 5×5×5 k-mesh, 5 steps) and 51 s (34 atoms, 32 k-points, spin-polarised, 4 steps) on 16 vCPUs (AMD EPYC).", "HSEsol single point, 3 runs: from 61 s (17 atoms, 32 k-points) to 27 min (34 atoms, 16 k-points, spin-polarised) on 16 vCPUs, summing to 44 min.", "PBEsol+U single point, 4 runs (34 atoms, spin-polarised): from 13 s (4 k-points) to 27 s (2×2×2 k-mesh) on 4 vCPUs (AMD EPYC), summing to 70 s.", "PBEsol+U single point (34 atoms, 2×2×2 k-mesh, spin-polarised): 32 s on 16 vCPUs (Intel Xeon).", "PBEsol+U search for the lowest filling of the orbitals, 2 runs (34 atoms, spin-polarised, light settings): 25 s (4 k-points) and 41 s (2×2×2 k-mesh) on 4 vCPUs (AMD EPYC).", "HSEsol relaxation, 2 runs (5 steps): 5.4 min (17 atoms, 32 k-points) and 44 min (34 atoms, 16 k-points, spin-polarised) on 16 vCPUs (Intel Xeon).", "r²SCAN single point with band energies, 2 runs (34 atoms, 5×5×5 k-mesh, spin-polarised): 4.2 min (bands at 32 k-points) and 4.4 min (bands at 23 k-points) on 16 vCPUs (Intel Xeon).", "HSEsol single point with band energies, 2 runs (34 atoms, 3×3×3 k-mesh, bands at 3 k-points, spin-polarised): 3.4 to 6.6 min each on 32 vCPUs (AMD EPYC).", "Together these used 34 vCPU-hours."]}}